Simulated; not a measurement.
{"formula": "Sc2TeSe2", "space_group": "Immm", "property": "point defect", "of": {"defect": "F on Te's site"}, "method": {"name": "DD-RSH-CAM supercell at one k-point, with the atoms held where r²SCAN+rVV10 left them after a search in PBEsol, and corrected for its size", "program": "VASP 6.6.1, with our DFT code for the band gap and the permittivities, and pydefect 0.10.1 for the correction", "known_error": "Seventeen donors' levels were 0.19 eV from measured ones on average, but the six deeper than 0.1 eV were 0.4 off and the worst 1.7."}, "notes": ["Charges from +1 to −1 were calculated, in a supercell of 50 atoms whose images lie 11.4 Å apart. There, at one mean-value k-point, away from Γ, VASP relaxed nine defect structures with PBEsol, and then, with r²SCAN+rVV10, the best at each charge that the defect held. A relaxation stops, often at its first step in the second functional, once it is predicted to gain under 4 meV more in the first or 8 meV in the second, and that gain is counted. One that runs out of steps may have up to 50 meV left. The size correction (after Kumagai and Oba) uses a static permittivity of 17 to 25 by axis.", "Only the nearest neighbours are listed, so longer bonds may be left out.", "A shallow level's depth isn't the hybrid's own, since the model takes its mass and permittivity from the study in r²SCAN.", "The remaining notes are on the crystal's structure and ground state.", "Without spin–orbit coupling, a narrow gap in r²SCAN+rVV10 of a compound of Sb, Te, Hg or Tl can be too wide as well as too narrow.", "With spin–orbit coupling a gap in r²SCAN+rVV10 is usually too narrow, so it needn't be nearer the real one than the gap without."], "caution": "Some of these results are doubtful; see the notes after them.", "structure": {"cell": {"a": 3.96, "b": 5.354, "c": 12.522}, "sites": [["Sc", "4i", 0, 0, 0.1687], ["Te", "2b", 0, 0.5, 0.5], ["Se", "4j", 0.5, 0, 0.3142]], "relaxed_in": "r²SCAN+rVV10", "starting_structure": "a calculated one, made by putting other elements into a structure from the Materials Project or the Crystallography Open Database and relaxing it with the learned potential PET-OMat"}, "values": {"host_band_gap_eV": 1.52, "stable_charges": [1, 0], "transition_levels": [{"charges": "+1/0", "above_valence_band_eV": 1.5, "below_conduction_band_eV": 0.02, "kind": "shallow donor"}]}, "ground_state": {"method": "r²SCAN+rVV10", "program": "our DFT code", "energy_above_hull_meV_per_atom": 33, "magnetic_order": "none"}, "notes_on_the_results": {"notes": ["VASP then ran DD-RSH-CAM on two of the defect's structures and on the perfect cell, with the atoms held. Those are the states that were stable in r²SCAN or might become so, and the hybrid hasn't tested any other charge. The valence-band top is the perfect cell's highest level, moved by r²SCAN's step from its k-point to the true top, and the gap of 1.5 eV is DD-RSH-CAM's by our DFT code. These values leave out spin–orbit coupling, which narrows the ground state's gap by 0.15 eV. DD-RSH-CAM's share of exact exchange falls from 100% at short range to 10% at long range, which is the inverse of the crystal's electronic permittivity, and is half way between at 0.4 Å.", "As the Fermi level rises through the gap, the defect's charge goes from +1 to 0. (+1/0) is shallow: no deeper state of its electron was found, and a hydrogen-like model with a calculated band mass of 0.57 free-electron masses binds it by roughly 0.018 eV. No negative state was found to be stable in the gap.", "Counting from the valence-band top, the study from r²SCAN+rVV10's energies, in HSE06's gap of 1.3 eV, has (+1/0) shallow, about 0.018 eV from the conduction-band bottom by a hydrogen-like model.", "At a charge of +1, it has 2 Sc at 2.07 Å, where Te had 4 Sc at 2.90 Å (of which 2 Sc are now 4.00 to 4.04 Å away), and lies 1.1 Å off the site.", "In DD-RSH-CAM some of the charge is in a band at a charge of 0, so that state is left out.", "At a charge of −1 the extra electrons spread widely from each of the search's usual starting structures that settled in PBEsol, whose conduction band lies too low. So three distorted starting structures were relaxed again at a k-point where that band lies 0.24 eV higher. None gave a settled structure with those electrons localised in the gap. A DX centre isn't ruled out.", "These further numbers aren't settled. A state at a charge of 0 isn't counted, since some of the charge is in a band. If it is counted, then by DD-RSH-CAM's own states, at +1 and 0, (+1/0) lies 0.14 eV inside the conduction band. The energy of so spread an electron depends on the cell. At its one k-point, the perfect crystal's lowest empty level lies 0.44 eV above the conduction-band bottom, and the electron gains up to 0.17 eV by exchange with itself."]}, "run_times": {"this_property": ["Our DFT code, r²SCAN DFPT permittivity and Born charges with their ground state (5 atoms, 200 k-points, further k-points of its own for the field's response): 71 s on 4 vCPUs (Intel Xeon 6975P-C).", "Our DFT code, RPA@r²SCAN dielectric matrix at one q-point with its ground state (5 atoms, 9 k-points, 1,191 empty bands, 150 eV screening cutoff): 15 s on 16 vCPUs (AMD EPYC).", "Our DFT code, DD-RSH-CAM single point (5 atoms, 135 k-points): 46 s on 16 vCPUs (AMD EPYC).", "Our DFT code, DD-RSH-CAM's screened stand-in single point with band energies (5 atoms, 135 k-points, bands at 8 k-points): 1.8 min on 16 vCPUs (AMD EPYC).", "Our DFT code, r²SCAN single point, 2 runs (5 atoms): 7 s (72 k-points) and 12 s (320 k-points) on 4 vCPUs (AMD EPYC).", "Our DFT code, r²SCAN single point with band energies, 2 runs (5 atoms, 72 k-points): 8 s (bands at 28 k-points) and 10 s (bands at 78 k-points) on 4 vCPUs (AMD EPYC).", "Our DFT code, HSE06 single point with band energies (5 atoms, 135 k-points, bands at 6 k-points): 76 s on 16 vCPUs (AMD EPYC).", "Our DFT code, r²SCAN single point with band energies (5 atoms, 144 k-points, bands at 4 k-points): 7 s on 4 vCPUs (AMD EPYC).", "Our DFT code, r²SCAN DFPT Γ-point phonons, permittivity and Born charges with their ground state (5 atoms, 135 k-points, further k-points of its own for the field's response): 27 s on 16 vCPUs (AMD EPYC).", "pydefect, finite-size charge corrections, 9 runs: 2 to 3 s each on 4 vCPUs (AMD EPYC), summing to 22 s.", "Its runs, timed or not, include those on the perfect crystal, and the semilocal search for the defect's structures."]}}